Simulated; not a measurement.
{"formula": "Cs2HgNpCl6", "space_group": "Pmmn", "property": "Mössbauer parameters", "of": {"nucleus": "237Np"}, "method": {"name": "r²SCAN+rVV10", "program": "dft", "known_error": "In our tests its isomer shifts missed 6 measured ones by 6 mm/s on average, of a range of 92."}, "notes": ["The parameters are for atoms at rest. They are calculated with harder PAW data than usual. Velocities are for the γ ray of 59.54 keV. The coupling is eQVzz, for the ground level's tabulated quadrupole moment Q of +3886 mb (Stone, IAEA, INDC(NDS)-0833, 2021).", "The isomer shift is against NpAl₂, from the density at the nucleus by a straight line that is fitted to the measured shifts of 6 sites. So few sites, of which only one is in a metal, make the known error itself unsure. The one of Np(VI) was missed by 16 mm/s when it was left out of the fit. We haven't compared this nucleus's calculated couplings with measured ones.", "Spin–orbit coupling is left out, which can move the gradients at and beside Hg and Np. In our tests it moved some heavy elements' by next to nothing, and Bi's in Bi₂Se₃ by over half.", "The gradients are those of the magnetic state, whose order, uneven filling of the orbitals or slight distortion can give a site a gradient or an asymmetry that the structure's symmetry forbids.", "The remaining notes are on the crystal's structure and ground state.", "A partly filled 5f shell has several states in r²SCAN, and a calculation can end in one that is up to 0.1 eV per atom above the lowest, with another gap and another ranking of the magnetic orders.", "The ground state's moments on neptunium are the spins alone, without the orbital moments that spin–orbit coupling brings. The real moments on neptunium, and their order, may be quite different, or they may vanish.", "r²SCAN puts the filled 5f levels of neptunium too high and the empty ones too low, so the real gap may be much wider than r²SCAN's, as it was by 1.5 to 2 eV in our tests of three dioxides.", "r²SCAN+rVV10 can choose the wrong magnetic order, or give one to a crystal that really has none."], "caution": "The crystal's structure or ground state is in some doubt; see the notes after the results.", "structure": {"origin_choice": 2, "cell": {"a": 7.338, "b": 11.099, "c": 9.706}, "sites": [["Cs", "4e", 0.25, 0.0081, 0.1935], ["Hg", "2a", 0.25, 0.25, 0.6619], ["Np", "2b", 0.25, 0.75, 0.8261], ["Cl", "4e", 0.25, 0.5151, 0.8339], ["Cl", "4f", 0.0054, 0.25, 0.3585], ["Cl", "4f", 0.5025, 0.25, 0.9806]], "relaxed_in": "r²SCAN+rVV10", "starting_structure": "a calculated one from the Alexandria database"}, "values": {"sites": {"Np": {"isomer_shift_mm_per_s": -6, "quadrupole_coupling_mm_per_s": null}}}, "ground_state": {"method": "r²SCAN+rVV10", "program": "dft", "energy_above_hull_meV_per_atom": 116, "magnetic_order": "ferromagnetic", "kind_of_order_is_decided_in_this_method": false}, "notes_on_the_results": {"notes": ["At Np the calculation gives a quadrupole coupling eQVzz of −26.80 mm/s, from Vzz = −13.7 along b (towards a neighbouring Cl) and η = 0.24, with Vzz in 10²¹ V/m².", "No quadrupole coupling is given as a value, since the f shell may be partly filled, and this calculation can't be relied on for which of its orbitals are filled.", "No hyperfine field is given, since at Np it usually comes mostly from the 5f electrons' orbital moment, which needs spin–orbit coupling.", "The remaining notes are on the crystal's structure and ground state.", "The crystal's strongest bonds, judged by their lengths, formed layers before its relaxation, and now form a three-dimensional network.", "The magnetic order is undecided, since the lowest states are too close to rank with confidence.", "The gap depends on the order: in r²SCAN+rVV10 and on the same k-points, another state, with opposed spins and no net moment, has a gap that is 0.06 eV wider."]}, "run_times": {"this_property": ["r²SCAN+rVV10 single point with electric field gradients (20 atoms, 64 k-points, spin-polarised, 800 eV cutoff): 6.5 min on 16 vCPUs (Intel Xeon)."]}}